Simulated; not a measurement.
{"formula": "Nb2Pt9Al", "space_group": "P4/mmm", "property": "optical response and colour of a metal", "method": {"name": "r²SCAN", "program": "dft", "known_error": "In our tests on 21 metals, its reflectance near 633 nm missed the measured one by 4 percentage points in the median, but by 19 to 28 in copper, TiN and AuAl₂, and in an earlier test by 38 in VN."}, "notes": ["The spectrum is that of independent particles, without local fields or spin–orbit coupling. The free electrons' damping isn't calculated, but taken as 0.1 eV. The transitions between bands are smeared by 0.1 eV, and their lifetimes, which would smooth peaks and dips, are left out.", "A reflectance is a flat surface's at normal incidence, and the colour is that of its mirror reflection in daylight. They and ε are means over polarisations. The film is free-standing and has that mean ε, and the sunlight is AM1.5G. The sphere is far smaller than the wavelength, and a value for a range is a mean over photon energy.", "The lowest plasmon is taken as the first energy at which ε₁ rises through zero with an ε₂ under 2, or under 5 if that zero is sharp."], "values": {"unscreened_plasma_energy_of_free_electrons_eV": 2.51, "least_unscreened_plasma_energy_over_polarisations_eV": 1.94, "polarisation_of_plasmon_and_onset": "across c", "lowest_plasmon_eV": null, "interband_onset_eV": null, "reflectance_percent": {"450 nm": 62, "550 nm": 58, "633 nm": 57, "650 nm": 57}, "permittivity_at_633_nm": {"ε1": 15, "ε2": 33}, "interband_ε2": {"0.5 eV": 35, "0.75 eV": 32, "1 eV": 47, "1.25 eV": 36, "1.5 eV": 29, "2 eV": 32, "3 eV": 30, "5 eV": 8.3}, "colour_CIELAB": {"L*": 81, "a*": 0, "b*": -4, "C*": 4}, "sunlight_absorbed_by_an_opaque_piece_percent": 41, "daylight_through_a_10_nm_film_percent": 12, "width_of_hyperbolic_range_eV": 0.0, "absorption_of_a_small_sphere_in_water_um2_per_um3": {"400 to 700 nm": 7.0, "700 to 1350 nm": 3.1}, "mean_interband_ε2_from_800_to_2500_nm": 35}, "structure": {"cell": {"a": 3.945, "c": 11.87}, "sites": [["Nb", "2g", 0, 0, 0.3277], ["Pt", "1c", 0.5, 0.5, 0], ["Pt", "2e", 0, 0.5, 0.5], ["Pt", "2h", 0.5, 0.5, 0.3332], ["Pt", "4i", 0, 0.5, 0.1665], ["Al", "1a", 0, 0, 0]], "relaxed_in": "r²SCAN", "starting_structure": "a calculated one from the Alexandria database"}, "ground_state": {"method": "r²SCAN", "program": "dft", "energy_above_hull_meV_per_atom": 56, "magnetic_order": "none"}, "notes_on_the_results": {"notes": ["The free electrons' plasma energy is 2.51 eV (2.8 across c and 1.9 along c). The plasmon is given for light polarised across c, where the crystal conducts best. That polarisation's ε₁ first rises through zero at 0.45 eV, but with an ε₂ of 52 that is too damped to count as a plasmon. That polarisation has no plasmon up to 24 eV.", "Up to 8 eV, the mean ε₂ of the transitions between bands has local peaks of 47 at 1.0 eV and 36 at 2.5 eV. For light polarised across c, the ε₂ of the transitions between bands is already over 1 at 0.3 eV, the lowest energy that is looked at, so no onset is given.", "At 633 nm, depending on the polarisation, it reflects 58% across c and 56% along c, a contrast of 3 points by the unrounded values.", "The absorption of a small sphere of it in water has no strong, clear peak between 0.5 and 5 eV, but rises to 64 μm² per μm³ by 5 eV. The sphere's plasmon needs ε₁ near −3.5 and a small ε₂.", "From 2.75 eV to 2.92 eV, ε₁ is negative for one polarisation and positive for another, and that is the widest of several such stretches. But to count as hyperbolic it has to be larger in size than ε₂ in both, and no such range is 0.05 eV wide. Within that stretch it comes nearest at 2.83 eV, where ε is −3.9 + 36i across c and 3.8 + 34i along c."]}, "run_times": {"this_property": ["r²SCAN single point with independent-particle optics (12 atoms, 324 k-points, 162-point k-mesh for the optics, 210 bands, k·p interpolation between the k-points): 6.0 min on 4 vCPUs (Intel Xeon)."]}}